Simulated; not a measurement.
{"formula": "Cu3SbS4", "space_group": "I-42m", "property": "Bader charges", "method": {"name": "r²SCAN, with Bader's analysis of the density", "program": "our DFT code", "known_error": "In our tests on over 100 crystals, our DFT code's and VASP's mean charges of an element differed by 0.01 e in the median, and by about 0.3 e at most, in perchlorates, where our DFT code's match a calculation with all the electrons."}, "notes": ["A Bader charge is not an oxidation state: in a salt it's usually smaller, and in an alloy it also counts how the atoms share the space.", "Our own script averages the atoms' charges, and gives any maximum of the density on a bond between two like atoms of a non-metal or metalloid to those atoms.", "Electrons between the atoms, as in an electride, count as an atom's unless the density has a maximum there.", "The values leave out spin–orbit coupling.", "The remaining notes are on the crystal's structure and ground state.", "r²SCAN puts Cu's and Ag's filled d levels too high, so such a compound's gap is typically 0.6 to 1.1 eV too narrow, and can close."], "structure": {"cell": {"a": 5.371, "c": 10.741}, "sites": [["Cu", "2a", 0, 0, 0], ["Cu", "4d", 0, 0.5, 0.25], ["Sb", "2b", 0, 0, 0.5], ["S", "8i", 0.238, 0.238, 0.1317]], "relaxed_in": "r²SCAN", "starting_structure": "a measured one from the Crystallography Open Database"}, "values": {"mean_charges_e": {"Cu": 0.56, "Sb": 1.43, "S": -0.78}, "mean_basin_volumes_Å3": {"Cu": 13.6, "Sb": 20.4, "S": 23.4}}, "ground_state": {"method": "r²SCAN", "program": "our DFT code", "energy_above_hull_meV_per_atom": 15, "magnetic_order": "none"}, "run_times": {"this_property": ["Our DFT code, r²SCAN single point with Bader charges (8 atoms, 600 k-points): 14 s on 4 vCPUs (AMD EPYC)."]}}